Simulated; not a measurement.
{"subject": "Segregation of Zn to the coincidence interface of Cu(111) with C-terminated 3C-SiC(-1-1-1)", "series": ["Guests at the coincidence interface of Cu(111) with C-terminated 3C-SiC(-1-1-1), in which the guest changes", "Zn at the interfaces of Cu (fcc), in which the other material or the faces that meet changes"], "method": "Plane-wave PAW r²SCAN, at a cutoff of 450 eV, with no spin–orbit coupling, zero-point energy or entropy. The periodic cell has 163 sites and one guest for every 0.72 nm² of the interface, 9.1 Å from its images. Its size is fixed, and its second interface, whose atoms are held, is 14.4 Å away across the Cu. The learned potential PET-MAD proposed forms at the interface from 25 starts. r²SCAN relaxed 9 of those forms, mostly the likeliest to be lowest. The perfect crystal, in a cell of 108 sites, was searched likewise. The starts had the guest both on sites and in holes, and an atom that it replaces goes to the perfect crystal. A guest beside a vacancy wasn't tried, and a large one may lie lower there. Nor was it tried on the sites of the SiC or inside that, where it may lie lower. Relaxations ran to 0.015 eV/Å, looser than the program's default, on 6 k-points with a Gaussian smearing of 0.25 eV. Each energy is a single point on 34 k-points, at a smearing of 0.15 eV, with a search for lower electronic states, extrapolated to no smearing. In those the program solves a few k-points and interpolates to the rest, which isn't its default, and the search's trials take a coarser mesh. The other cells' meshes are about as dense. The other methods are such single points on r²SCAN's lowest structures, scaled to their own volume of Cu: PBEsol (390 eV, lengths × 0.9964) and RPBE (390 eV, lengths × 1.0269). Neighbours are an element's atoms up to 1.25 times as far as its nearest. A segregation energy is a form's energy less that of the guest's lowest form in the perfect crystal, so a negative one means that the interface binds it. Whether the guest would dissolve or precipitate isn't tested.", "known_errors": "In our tests on 6 cases at interfaces, twice the area moved the lowest segregation energy by 0.04 eV on average (8% of the mean size, and at most 0.11 eV), and the change in the work of separation by 0.07 eV on average (8% of the mean size, and at most 0.18 eV). Harder searches on other potentials found a form over 0.05 eV lower, in the bulk or at the interface, in none of 20 random cases, and on the faces in 4 of 20. None of those tests had a compound wire or SiO2. ", "lab_check": "Too few measurements could be compared to pass or fail our segregation energies at interfaces. Against the only one, a loosely measured enthalpy at Al's interface with Al₂O₃, r²SCAN bound the guest too weakly, by 57% of the measured size.", "clean_interface": {"method": "r²SCAN", "surface_cells_of_wire_and_partner": [13, 9], "angle_between_their_shortest_lattice_vectors_deg": 13.9, "wire_strain_percent": 0, "partner_principal_strains_percent": [-1.4, -1.4], "wire_thickness_A": 14.4, "partner_thickness_A": 10.3, "wire_atoms_in_a_full_layer": 13, "wire_atoms_added_at_the_interface": 0, "wires_outer_layers": [{"atoms": 13, "spacing_from_the_partners_first_layer_A": 1.86}], "pairs_across_the_interface": {"Cu-C": {"shortest_A": 1.98, "within_2.5_A": {"pairs_per_nm2": 26.4, "mean_A": 2.25}}, "Cu-Si": {"shortest_A": 2.51, "within_2.92_A": {"pairs_per_nm2": 16.7, "mean_A": 2.69}}}, "work_of_separation_J_m2": 3.07, "work_of_parting_one_layer_within_the_wire_J_m2": 3.39, "found_by": "learned potentials' searches over translations and the number of the wire's atoms, with the lowest forms relaxed in r²SCAN. The orientation and termination were chosen, and the interface was kept sharp."}, "in_the_perfect_crystal": [{"form": "in place of Cu", "r²SCAN": {"site_without_the_guest": {"neighbours": "12 Cu at a mean 2.53 Å", "Voronoi_volume_A3": 11.4}, "guest_to_neighbours_A": {"Cu": [2.54, 2.54, 2.54, 2.54, 2.54, 2.54, 2.54, 2.54, 2.54, 2.54, 2.54, 2.54]}, "guest_Voronoi_volume_A3": 11.6, "largest_move_of_the_host_A": 0.02, "guest_Bader_charge_e": 0.24}}], "at_the_interface": [{"form": "in place of Cu, 0.9 Å from the plane", "such_places_per_nm2": 4.17, "r²SCAN": {"site_without_the_guest": {"neighbours": "2 C at a mean 2.37 Å, 9 Cu at a mean 2.54 Å and 3 Si at a mean 3.01 Å", "Voronoi_volume_A3": 11.4}, "guest_to_neighbours_A": {"C": [2.3, 2.48, 2.84], "Cu": [2.42, 2.5, 2.52, 2.53, 2.57, 2.58, 2.58, 2.62, 2.65], "Si": [2.78, 3.08, 3.21]}, "guest_Voronoi_volume_A3": 11.6, "largest_move_of_the_host_A": 0.07, "guest_Bader_charge_e": 0.54, "segregation_energy_eV": -0.07}}, {"form": "in place of Cu, 1.0 Å from the plane (the tightest site)", "such_places_per_nm2": 1.39, "r²SCAN": {"site_without_the_guest": {"neighbours": "1 C at a mean 1.98 Å and 9 Cu at a mean 2.53 Å", "Voronoi_volume_A3": 11.2}, "guest_to_neighbours_A": {"C": [2.01], "Cu": [2.5, 2.5, 2.5, 2.57, 2.57, 2.57, 2.58, 2.58, 2.58]}, "guest_Voronoi_volume_A3": 11.5, "largest_move_of_the_host_A": 0.05, "guest_Bader_charge_e": 0.4, "segregation_energy_eV": -0.07}}, {"form": "in place of Cu, 1.0 Å from the plane", "such_places_per_nm2": 4.17, "r²SCAN": {"site_without_the_guest": {"neighbours": "1 C at a mean 2.04 Å and 9 Cu at a mean 2.53 Å", "Voronoi_volume_A3": 11.3}, "guest_to_neighbours_A": {"C": [2.08], "Cu": [2.46, 2.48, 2.52, 2.53, 2.54, 2.54, 2.59, 2.59, 2.61], "Si": [2.86, 3.04]}, "guest_Voronoi_volume_A3": 11.6, "largest_move_of_the_host_A": 0.04, "guest_Bader_charge_e": 0.45, "segregation_energy_eV": -0.04}}, {"form": "in place of Cu, 1.0 Å from the plane", "such_places_per_nm2": 4.17, "r²SCAN": {"site_without_the_guest": {"neighbours": "1 C at a mean 2.04 Å, 9 Cu at a mean 2.53 Å and 2 Si at a mean 2.98 Å", "Voronoi_volume_A3": 11.3}, "guest_to_neighbours_A": {"C": [2.07], "Cu": [2.46, 2.48, 2.5, 2.55, 2.55, 2.57, 2.57, 2.58, 2.59], "Si": [2.76, 3.27, 3.41]}, "guest_Voronoi_volume_A3": 11.5, "largest_move_of_the_host_A": 0.05, "guest_Bader_charge_e": 0.43, "segregation_energy_eV": -0.04}}, {"form": "in place of Cu, 3.0 Å from the plane", "such_places_per_nm2": 4.17, "r²SCAN": {"site_without_the_guest": {"neighbours": "12 Cu at a mean 2.54 Å", "Voronoi_volume_A3": 11.5}, "guest_to_neighbours_A": {"Cu": [2.51, 2.52, 2.53, 2.54, 2.55, 2.55, 2.55, 2.56, 2.57, 2.57, 2.58, 2.58]}, "guest_Voronoi_volume_A3": 11.7, "largest_move_of_the_host_A": 0.04, "guest_Bader_charge_e": 0.25, "segregation_energy_eV": -0.02}}, {"form": "in place of Cu, 3.0 Å from the plane (the roomiest site)", "such_places_per_nm2": 4.17, "r²SCAN": {"site_without_the_guest": {"neighbours": "12 Cu at a mean 2.53 Å", "Voronoi_volume_A3": 11.5}, "guest_to_neighbours_A": {"Cu": [2.48, 2.51, 2.53, 2.54, 2.54, 2.54, 2.54, 2.56, 2.57, 2.58, 2.58, 2.59]}, "guest_Voronoi_volume_A3": 11.7, "largest_move_of_the_host_A": 0.04, "guest_Bader_charge_e": 0.25, "segregation_energy_eV": -0.02}}], "lowest_form": {"segregation_energy_eV": {"r²SCAN": -0.07, "PBEsol": -0.06, "RPBE": -0.07}, "agreement": "The methods agree on the sign. In r²SCAN, PBEsol and RPBE the interface binds the guest. They span 0.01 eV, or 14% of the largest."}, "cohesion": {"method": "The cell is parted between its two materials by 13 Å of vacuum, with a dipole correction, and relaxed. The change in the work of separation is the guest's energy on the faces less that in its lowest form at the interface (Rice and Wang's measure), so a positive one strengthens it and a negative one embrittles it. This is ideal brittle parting, with no plasticity, and it matters only as far as the guest gathers there. r²SCAN relaxed 4 of the potential's forms on the faces. The two materials stay joined at the cell's second interface.", "lab_check": "This sort missed its lab check, of the sign of a guest's effect on adhesion. With the guest in the lowest form that counted on either face, r²SCAN (in some cases r²SCAN+rVV10) had the right sign in 12 of 13 cases where it lowers a measured adhesion, and in 6 of 11 where it raises one (3 of 11 before we found values on oxides' faces unsound, and stopped counting them). With the guest kept on the wire's face those were 9 of 13 and 9 of 11. Most of the measurements are loose, and a bare face can be far more reactive than a real one.", "doubts": ["Some of these results are doubtful; see the notes after them."], "with_the_guest_on_the_face_of_the_wire": {"form": "in place of Cu, 0.1 Å beyond the outermost plane of the face of Cu", "r²SCAN": {"site_without_the_guest": {"neighbours": "9 Cu at a mean 2.52 Å"}, "guest_to_neighbours_A": {"Cu": [2.54, 2.54, 2.54, 2.54, 2.54, 2.54, 2.63, 2.63, 2.63]}, "largest_move_of_the_host_A": 0.03, "guest_Bader_charge_e": 0.19, "change_in_work_function_eV": -0.01, "segregation_energy_eV": -0.24}, "change_in_work_of_separation_eV_per_guest": {"r²SCAN": -0.17, "PBEsol": -0.18, "RPBE": -0.14}, "at_this_coverage": {"r²SCAN": {"J_m2": -0.04, "percent_of_the_clean_work": -1.2}}, "agreement": "The methods agree on the sign. In r²SCAN, PBEsol and RPBE it lowers the work of this parting, which isn't the easiest. They span 0.04 eV, or 22% of the largest."}, "with_the_guest_on_the_face_of_the_other_material": {"form": "added, 1.4 Å beyond the outermost plane of the face of SiC", "r²SCAN": {"guest_to_neighbours_A": {"C": [2.13, 2.13, 2.13], "Si": [2.59, 2.59, 2.59]}, "largest_move_of_the_host_A": 0.16, "guest_Bader_charge_e": 0.84, "change_in_work_function_eV": 0.29, "segregation_energy_eV": -0.44}, "change_in_work_of_separation_eV_per_guest": {"r²SCAN": -0.37, "PBEsol": -0.93, "RPBE": -0.5}, "at_this_coverage": {"r²SCAN": {"J_m2": -0.08, "percent_of_the_clean_work": -2.7}}, "agreement": "The methods agree on the sign. In r²SCAN, PBEsol and RPBE it lowers the work of separation of the interface. They span 0.56 eV, or 60% of the largest."}, "notes_on_the_results": {"doubts": ["In r²SCAN, PBEsol and RPBE, on the faces, the cell without the guest is magnetic, and the guest can change its moments."]}}, "structure": {"about": "The lowest form at the interface, relaxed in r²SCAN, in Å, from the guest outwards. The interface is normal to z.", "cell": [[8.849, 2.189, 0.0], [-6.32, 6.568, 0.0], [0.0, 0.0, 24.694]], "atoms": "Zn 0.00 0.00 0.00; C -0.05 1.46 1.78; Cu -1.24 -2.08 -0.09; C -0.88 -1.44 1.82; Cu -1.24 2.18 0.01; Cu 1.26 2.18 0.01; Cu 2.52 -0.13 -0.09; Cu -1.28 0.71 -2.12; Cu 1.27 0.73 -2.12; Cu 0.03 -1.46 -2.13; Cu 1.34 -2.25 -0.03; Cu -2.65 0.04 -0.09; Si -1.33 0.26 2.43; C 2.06 -0.74 1.82; Si 1.64 0.96 2.42; Si 0.80 -1.95 2.43; C -3.01 0.74 1.81; Cu -0.01 2.91 -2.11; Cu -2.54 -1.46 -2.14; Cu 2.56 -1.50 -2.14; Si -0.46 3.17 2.41; C 2.89 2.19 1.81; Si -2.15 -2.66 2.41; C 1.22 -3.65 1.76; Cu -2.53 2.87 -2.12; Cu 2.49 2.93 -2.11; Cu -1.26 -3.62 -2.13; Cu -3.84 2.14 -0.03; Cu 3.78 0.71 -2.14; Cu 1.26 -3.66 -2.12; Cu -0.02 1.45 -4.18; Cu 1.27 -0.74 -4.19; Cu -1.27 -0.74 -4.19; Cu -3.84 0.70 -2.13; Cu 3.89 -2.29 -0.09; C -1.31 0.25 4.32; Si 3.75 -1.22 2.41; C 1.64 0.97 4.32; C 0.80 -1.95 4.33; Si -3.41 2.44 2.42; Si -4.27 -0.49 2.41; Si 0.37 -0.24 4.95; Cu 5.04 -0.02 -0.12; Cu 2.51 1.46 -4.19; Cu -2.55 1.44 -4.19; Cu -0.01 -2.92 -4.19; Cu -5.19 -0.05 -0.09; C 5.01 0.00 1.86; C -0.46 3.16 4.32; C 4.18 -2.93 1.82; C -2.15 -2.67 4.33; Si -1.73 1.95 4.95; Si -2.58 -0.97 4.94; Cu -1.28 3.63 -4.19; Cu 1.24 3.65 -4.18; Cu 5.06 -1.48 -2.14; Cu 3.78 -0.74 -4.20; Cu 2.52 -2.94 -4.19; Cu -2.54 -2.93 -4.20; Cu -3.81 -0.74 -4.20; Si 1.22 2.68 4.94; C 3.75 -1.22 4.32; Si -0.47 -3.16 4.95; Si 3.33 0.48 4.94; C -3.42 2.44 4.32; Si 2.48 -2.43 4.95; C -4.26 -0.48 4.32; Cu -0.01 -0.01 -6.25; Cu -6.31 2.25 -0.04; Cu 1.24 2.19 -6.24; Cu -1.29 2.17 -6.24; Cu -5.08 1.45 -4.19; Cu 2.51 0.00 -6.26; Cu 1.25 -2.20 -6.25; Cu -2.55 -0.02 -6.26; Cu -1.28 -2.20 -6.26; Cu 6.43 -2.15 -0.09; C 0.37 -0.24 6.84; Si -4.68 1.22 4.95; Si -6.36 1.70 2.42; C -1.73 1.95 6.84; C -2.57 -0.97 6.84; C 1.22 2.67 6.84; Si 5.44 -1.70 4.94; C -0.47 -3.17 6.85; Si -0.04 1.46 7.47; C 3.33 0.49 6.84; Cu 3.77 -2.20 -6.25; Cu -3.82 2.17 -6.25; Si -0.89 -1.47 7.47; C 7.13 -2.18 1.82; C 2.48 -2.43 6.85; Si 2.06 -0.73 7.47; C -6.36 1.71 4.32; Cu 5.04 -0.01 -6.27; Cu -5.08 -0.01 -6.26; Si -2.99 0.73 7.47; Si 2.91 2.19 7.47; C -4.68 1.22 6.85; Si 1.22 -3.65 7.48; Cu 1.24 0.74 -8.30; Cu -0.02 -1.46 -8.31; Cu -1.29 0.71 -8.31; Cu -0.04 2.91 -8.30; Cu 2.50 -1.45 -8.31; Cu -2.56 -1.47 -8.34; C 5.43 -1.70 6.84; Si 5.01 0.00 7.46; Si 4.17 -2.91 7.47; Cu 6.29 -2.20 -6.25; Cu 2.49 2.92 -8.30; Cu 1.23 -3.66 -8.30; Cu -2.56 2.91 -8.30; Cu -6.35 2.18 -6.25; Cu -1.31 -3.66 -8.31; Cu -3.81 0.71 -8.32; Cu 3.77 0.73 -8.34; C -0.04 1.46 9.36; C -0.89 -1.47 9.36; C 2.05 -0.72 9.37; Cu 5.02 -1.46 -8.33; C -2.98 0.73 9.37; C 2.92 2.19 9.36; Si -1.29 0.23 10.04; C 1.22 -3.65 9.37; Si 1.64 0.99 10.04; Si 0.79 -1.95 10.03; Cu 1.23 -0.71 -10.36; Cu -0.04 1.46 -10.36; Cu -1.29 -0.75 -10.38; Si -0.48 3.15 10.04; Si 7.12 -2.20 7.47; Si -2.15 -2.70 10.01; C 5.01 0.00 9.36; C 4.17 -2.91 9.36; Si 3.73 -1.20 10.01; Cu -0.05 -2.93 -10.35; Cu -2.55 1.44 -10.36; Cu 2.50 1.47 -10.38; Si -3.41 2.44 10.03; Si -4.24 -0.48 10.01; Cu 2.49 -2.91 -10.35; Cu 1.21 3.64 -10.36; Cu -1.32 3.64 -10.38; Cu 3.75 -0.71 -10.42; Cu -3.81 -0.74 -10.42; Cu -2.58 -2.93 -10.42; Cu -5.08 1.45 -10.35; C 7.12 -2.21 9.37; Si -6.36 1.69 10.03; Cu -0.08 -0.01 12.23; Cu 2.46 0.02 12.19; Cu -2.54 0.01 12.19; Cu 1.24 2.16 12.23; Cu -1.29 2.22 12.23; Cu -1.33 -2.25 12.23; Cu 1.17 -2.18 12.33; Cu 3.71 -2.14 12.23; Cu 5.01 0.00 12.06; Cu -3.80 2.23 12.33; Cu -5.04 0.01 12.23; Cu 6.27 -2.22 12.19; Cu -6.35 2.13 12.33"}, "run_times": ["relaxations with the learned potential PET-MAD, which propose the guest's sites, 3 runs (108 to 163 atoms): 167 to 247 s each on 16 vCPUs (AMD EPYC).", "r²SCAN relaxation, 15 runs (108 to 163 atoms): 78 to 582 s each on 8 vCPUs (AMD EPYC, AMD EPYC 9755, Intel Xeon).", "r²SCAN single point, with a search for lower electronic states, in the DFT code, 8 runs (108 to 163 atoms): 354 to 1,749 s each on 16 vCPUs (AMD EPYC, Intel Xeon).", "r²SCAN single point, with a search for lower electronic states, in the DFT code (108 atoms): 32 s on one H200.", "PBEsol stresses of the perfect crystal, for its lattice, in the DFT code (1 atoms): 4 s on 16 vCPUs (AMD EPYC).", "PBEsol single point, with a search for lower electronic states, in the DFT code, 2 runs (108 atoms): 428 to 553 s each on 8 vCPUs (AMD EPYC).", "RPBE stresses of the perfect crystal, for its lattice, in the DFT code (1 atoms): 5 s on 16 vCPUs (AMD EPYC).", "RPBE single point, with a search for lower electronic states, in the DFT code, 2 runs (108 atoms): 426 to 593 s each on 8 vCPUs (AMD EPYC).", "PBEsol single point, with a search for lower electronic states, in the DFT code, 2 runs (163 atoms): 325 to 514 s each on 16 vCPUs (AMD EPYC, Intel Xeon).", "RPBE single point, with a search for lower electronic states, in the DFT code, 2 runs (163 atoms): 305 to 597 s each on 16 vCPUs (AMD EPYC, Intel Xeon).", "r²SCAN relaxation, 5 runs (163 to 164 atoms): 351 to 697 s each on 16 vCPUs (AMD EPYC, Intel Xeon, Intel Xeon 6975P-C).", "r²SCAN relaxation (163 atoms): 22 s on one H100.", "r²SCAN single point, with a search for lower electronic states, in the DFT code (163 atoms): 907 s on 32 vCPUs (AMD EPYC).", "r²SCAN single point, with a search for lower electronic states, in the DFT code, 2 runs (163 to 164 atoms): 95 to 98 s each on one H100.", "PBEsol single point, with a search for lower electronic states, in the DFT code, 2 runs (163 to 164 atoms): 63 to 72 s each on one H100.", "PBEsol single point, with a search for lower electronic states, in the DFT code (163 atoms): 61 s on one H200.", "RPBE single point, with a search for lower electronic states, in the DFT code, 2 runs (163 to 164 atoms): 72 s each on one H100.", "RPBE single point, with a search for lower electronic states, in the DFT code (163 atoms): 63 s on one H200."]}